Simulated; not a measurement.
{"material": "amorphous SiO₂/largely crystalline HfO₂ with an oxide layer of 50% Dy and 50% La, at 3.6×10¹⁴ cations/cm²", "family": "thinner and thicker dipole layers between amorphous silica and largely crystalline hafnia", "design": {"dopant": "La", "codopant": "Dy", "share": 50, "cations": 4}, "added_cations_1e14_per_cm2": {"Dy": 1.81, "La": 1.81}, "method": "Learned potentials made this structure. NEP89 quenched the two films, and PET-MAD relaxed them, and then, with every mass set to 25 u, melted the middle of the stack at 5000 K, held it at 3200 K for 4.5 ps, cooled it to 1400 K in 9 ps and then to 100 K, and relaxed it. r²SCAN in our DFT code at 500 eV (PAW, Γ point, dipole correction) then relaxed it for up to 12 steps, towards 0.12 eV/Å. Atoms tagged 0 stayed where the potentials put them, and those tagged 2 moved as one body. The undoped stacks' and crystalline oxides' values were calculated beforehand in our DFT code, with the same PAW files. A threshold shift is the vacuum step of a blank, which is the same stack with a layer of HfO₂, less this stack's. The learned potential is poor for open 4f shells, so it melted Y in place of Dy, and only the DFT relaxation tells the two apart. There Dy is trivalent, with its 4f electrons held in the core, so their levels are left out of the gap. The blank's layer has as many cations as this one. What HSE06 adds to the blank is taken from a blank with eight. No cell was tested for whether bonds still join the silica to the hafnia.", "check_against_measurements": "At this dose the method failed its check. With La, Al and Y, mean shifts from the blank were 0.165 V off, where predicting no shift gives 0.166, though the three came out in the measured order. From the stack with no layer, which wasn't the check's zero, they were 0.05 V off. The measured values were interpolated or scaled from other doses, and the other elements and quantities are unchecked at this one. Measured with Dy alone, in other stacks: about −0.25 V from a 1 nm cap, of which an unknown share reached the interface (Van Elshocht et al., Journal of Vacuum Science and Technology B 27, 209, 2009). Measured with La alone, in other stacks: −55 mV for each 10¹⁴/cm² (Suarez-Segovia et al., IEEE Electron Device Letters), and −0.35 V from a cap of unknown dose (Sato et al., VLSI Symposium 2008).", "limits": "There is no silicon channel, gate metal or fixed charge, and the layer was put at the interface by hand. The potentials have no explicit long-range electrostatics. PET-MAD's energies favour large dipoles more than r²SCAN's do, so it probably exaggerates differences between layers. The slab's free faces can set its gap. The melt's height is fixed by an assumed volume for each oxide, which the added thickness mostly repeats.", "note": "This is one small glass. Its step scatters from glass to glass by 0.6 to 1.2 V, depending on the layer, so only the mean of many is a prediction. A state's shares are as our DFT code divides it among the atoms, and another division would give other shares.", "caution": "Some of these results are doubtful; see the notes after them.", "zero_of_the_shifts": "The blank only adds HfO₂ to HfO₂, which should shift nothing, yet its vacuum step lies 0.21 ± 0.05 V from that of the stack with no layer, for an unknown cause. So the zero of these shifts is unsure by about that much, and those from the blank were mostly more negative than the measured ones.", "threshold_shift_of_all_cells_V": {"mean": -0.312, "standard_error": 0.072, "cells": 128, "mean_from_the_stack_with_no_layer": -0.099}, "r2SCAN": {"vacuum_step_hafnia_less_silica_eV": -0.232, "slab_gap_eV": 3.409, "highest_filled_state_shares": {"O": 0.94, "Si": 0.0, "Hf": 0.06, "La": 0.0, "Dy": 0.0}, "lowest_empty_state_shares": {"O": 0.04, "Si": 0.0, "Hf": 0.0, "La": 0.95, "Dy": 0.0}, "threshold_shift_V": -0.755, "largest_force_left_eV_per_angstrom": 0.057, "dopants": {"Dy": {"effective_coordination_number": 4.51, "oxygen_bond_angstrom": 2.197, "share_of_its_oxygens_on_Si": 0.8, "share_of_its_oxygens_on_Hf": 0.4}, "La": {"effective_coordination_number": 5.97, "oxygen_bond_angstrom": 2.506, "share_of_its_oxygens_on_Si": 0.44, "share_of_its_oxygens_on_Hf": 0.69}}, "Si_O_Si_bridges": 42, "oxygens_on_one_Si": 12, "O_O_bonds": 0}, "structure_from_the_learned_potentials": {"cell_angstrom": [10.5, 10.5, 28.0], "elements": "O O Si O O O O O O Si Si O Si Si Si O O O Si O O O Si O O O Si Si O O Si O O O Si O Si O O Si O O O O O Si O Si O Si Si O O Si Si Si O O O O O Si O O O O Si Si O O O O Hf Hf O Hf O O Hf O Hf O O Hf Hf O Hf O Hf O O O O O O Hf O O O O O Hf O Hf O O Hf Hf O O Hf O O O O O O O O O Hf O O O O Hf O O Hf Hf Hf O O Hf O Hf Hf O O O O O Hf O O La Dy O O O O La O Dy", "tags": "1000010001111101010001000001111010010001110111011001110010010001001010101112121211112221212222111111221111212121222121221211221211112222222211221111111111", "positions_angstrom": [[5.286, 3.917, 10.189], [2.27, 1.735, 8.389], [4.449, 5.534, 6.191], [8.019, 7.15, 5.199], [8.524, 3.012, 6.423], [10.491, 5.353, 10.452], [5.318, 6.712, 5.45], [0.569, 9.319, 8.639], [6.514, 10.289, 7.689], [2.966, 0.784, 9.49], [2.477, 7.817, 11.973], [5.872, 8.559, 9.768], [0.737, 1.517, 11.375], [1.611, 2.391, 14.344], [6.81, 8.898, 8.506], [6.375, 10.445, 14.525], [5.598, 1.404, 5.826], [8.327, 9.056, 9.131], [6.651, 0.181, 6.091], [6.735, 7.722, 7.396], [9.37, 0.597, 7.842], [5.968, 10.015, 12.031], [8.494, 4.187, 7.536], [1.124, 5.967, 8.314], [9.398, 8.479, 6.89], [2.342, 7.92, 7.168], [1.857, 1.486, 6.801], [10.011, 3.849, 10.138], [6.924, 1.796, 10.499], [4.729, 8.431, 14.205], [7.222, 10.373, 13.164], [7.057, 4.287, 8.236], [4.42, 1.254, 9.97], [2.818, 5.676, 6.097], [5.484, 4.293, 8.581], [1.147, 1.591, 12.957], [4.62, 2.615, 6.324], [8.17, 0.663, 5.654], [8.886, 5.684, 7.12], [5.509, 8.6, 11.323], [1.849, 8.984, 12.903], [5.248, 5.527, 13.856], [1.88, 10.378, 6.569], [3.887, 8.569, 11.489], [0.779, 2.926, 10.592], [1.444, 5.949, 9.935], [4.791, 5.529, 7.786], [8.299, 1.883, 11.398], [6.058, 7.34, 12.194], [1.972, 9.331, 7.802], [1.638, 6.504, 6.848], [8.799, 3.418, 11.157], [9.692, 0.985, 11.15], [5.623, 7.135, 13.778], [9.27, 1.555, 6.519], [6.573, 7.714, 5.777], [1.608, 7.438, 10.636], [0.367, 1.914, 6.242], [4.869, 4.063, 5.591], [4.726, 2.457, 12.214], [4.868, 2.918, 7.925], [9.285, 6.987, 6.237], [3.149, 9.836, 8.794], [8.333, 9.275, 12.975], [9.59, 3.572, 8.564], [6.321, 9.27, 5.304], [5.386, 2.299, 10.747], [9.541, 9.507, 8.146], [1.966, 0.634, 10.777], [3.066, 2.214, 6.004], [2.708, 5.076, 10.387], [0.346, 6.641, 5.846], [5.066, 4.404, 18.753], [8.313, 4.73, 18.67], [2.932, 0.386, 19.081], [3.087, 0.745, 21.264], [8.438, 1.113, 17.103], [8.336, 9.837, 20.785], [3.293, 6.861, 17.297], [6.585, 7.432, 22.799], [10.395, 1.784, 17.165], [1.795, 2.756, 17.816], [9.864, 3.454, 18.166], [6.446, 1.778, 17.287], [10.086, 5.992, 21.275], [3.082, 4.618, 22.749], [8.34, 3.328, 22.372], [5.003, 0.363, 16.659], [4.838, 8.58, 22.369], [6.564, 5.756, 19.195], [1.338, 7.109, 20.983], [4.835, 1.863, 20.978], [4.837, 7.111, 20.981], [3.084, 9.869, 22.732], [6.704, 0.635, 19.073], [8.379, 10.103, 18.615], [2.837, 1.523, 15.007], [2.204, 3.865, 13.837], [8.036, 5.479, 16.805], [9.881, 8.709, 18.706], [10.085, 7.431, 22.798], [3.087, 5.992, 21.275], [4.715, 8.156, 17.279], [1.172, 4.514, 18.548], [6.531, 3.156, 15.774], [1.339, 0.308, 17.03], [6.586, 5.995, 21.272], [3.183, 1.259, 17.334], [10.09, 2.178, 22.792], [6.732, 7.192, 14.991], [8.337, 8.582, 22.37], [7.56, 8.896, 17.226], [8.342, 4.587, 20.792], [1.341, 1.862, 20.973], [1.332, 9.834, 20.785], [4.547, 2.643, 17.91], [6.589, 9.874, 22.741], [10.064, 9.136, 15.651], [4.842, 9.835, 20.786], [10.091, 4.621, 22.75], [1.194, 9.661, 18.72], [3.087, 2.175, 22.799], [4.905, 5.34, 16.936], [10.159, 0.711, 19.077], [4.832, 4.585, 20.793], [4.836, 3.328, 22.374], [10.083, 5.797, 19.1], [6.587, 4.621, 22.743], [1.664, 5.728, 14.697], [6.405, 5.08, 15.698], [5.965, 9.027, 16.091], [1.34, 5.42, 16.749], [8.335, 7.111, 20.981], [10.088, 0.743, 21.266], [6.586, 2.181, 22.795], [1.337, 8.578, 22.37], [6.586, 0.746, 21.267], [3.089, 7.429, 22.801], [10.086, 9.872, 22.74], [8.338, 1.862, 20.979], [0.357, 2.526, 15.329], [3.128, 5.433, 18.959], [1.339, 3.327, 22.371], [1.337, 4.583, 20.79], [7.783, 1.384, 12.841], [9.775, 7.354, 16.845], [10.252, 8.708, 13.705], [2.67, 6.426, 12.814], [6.87, 3.322, 18.559], [2.922, 6.974, 15.396], [0.006, 6.638, 14.391], [3.87, 0.012, 13.474], [1.837, 7.966, 17.982], [3.784, 4.555, 12.174]]}, "structure_after_r2SCAN": {"cell_angstrom": [10.5, 10.5, 28.0], "elements": "O O Si O O O O O O Si Si O Si Si Si O O O Si O O O Si O O O Si Si O O Si O O O Si O Si O O Si O O O O O Si O Si O Si Si O O Si Si Si O O O O O Si O O O O Si Si O O O O Hf Hf O Hf O O Hf O Hf O O Hf Hf O Hf O Hf O O O O O O Hf O O O O O Hf O Hf O O Hf Hf O O Hf O O O O O O O O O Hf O O O O Hf O O Hf Hf Hf O O Hf O Hf Hf O O O O O Hf O O La Dy O O O O La O Dy", "tags": "1000010001111101010001000001111010010001110111011001110010010001001010101112121211112221212222111111221111212121222121221211221211112222222211221111111111", "positions_angstrom": [[5.242, 3.945, 10.178], [2.27, 1.735, 8.389], [4.449, 5.534, 6.191], [8.019, 7.15, 5.199], [8.524, 3.012, 6.423], [10.442, 5.38, 10.445], [5.318, 6.712, 5.45], [0.569, 9.319, 8.639], [6.514, 10.289, 7.689], [2.939, 0.776, 9.494], [2.369, 7.91, 11.898], [5.823, 8.602, 9.728], [0.646, 1.51, 11.292], [1.366, 2.489, 14.214], [6.81, 8.898, 8.506], [6.25, 10.496, 14.451], [5.598, 1.404, 5.826], [8.326, 9.048, 9.125], [6.651, 0.181, 6.091], [6.735, 7.722, 7.396], [9.37, 0.597, 7.842], [5.811, 10.115, 11.966], [8.494, 4.187, 7.536], [1.124, 5.967, 8.314], [9.398, 8.479, 6.89], [2.342, 7.92, 7.168], [1.857, 1.486, 6.801], [9.978, 3.874, 10.138], [6.857, 1.848, 10.46], [4.523, 8.499, 14.087], [7.084, 10.426, 13.087], [7.057, 4.287, 8.236], [4.37, 1.277, 9.98], [2.818, 5.676, 6.097], [5.484, 4.293, 8.581], [0.988, 1.593, 12.874], [4.62, 2.615, 6.324], [8.17, 0.663, 5.654], [8.886, 5.684, 7.12], [5.381, 8.692, 11.263], [1.73, 9.082, 12.805], [5.028, 5.601, 13.714], [1.88, 10.378, 6.569], [3.762, 8.654, 11.379], [0.741, 2.935, 10.55], [1.393, 5.984, 9.929], [4.791, 5.529, 7.786], [8.232, 1.91, 11.351], [5.914, 7.418, 12.112], [1.972, 9.331, 7.802], [1.638, 6.504, 6.848], [8.761, 3.44, 11.147], [9.601, 0.996, 11.04], [5.424, 7.206, 13.667], [9.27, 1.555, 6.519], [6.573, 7.714, 5.777], [1.518, 7.497, 10.554], [0.367, 1.914, 6.242], [4.869, 4.063, 5.591], [4.639, 2.492, 12.205], [4.868, 2.918, 7.925], [9.285, 6.987, 6.237], [3.149, 9.836, 8.794], [8.152, 9.308, 12.805], [9.59, 3.572, 8.564], [6.321, 9.27, 5.304], [5.321, 2.338, 10.751], [9.541, 9.507, 8.146], [1.892, 0.627, 10.736], [3.066, 2.214, 6.004], [2.655, 5.105, 10.35], [0.346, 6.641, 5.846], [4.761, 4.446, 18.548], [8.004, 4.779, 18.464], [2.618, 0.456, 18.878], [2.761, 0.825, 21.043], [8.133, 1.176, 16.88], [8.01, 9.917, 20.564], [3.009, 6.93, 17.144], [6.259, 7.512, 22.577], [10.083, 1.853, 16.964], [1.481, 2.831, 17.626], [9.558, 3.513, 17.977], [6.128, 1.819, 17.028], [9.76, 6.072, 21.054], [2.756, 4.698, 22.528], [8.014, 3.408, 22.15], [4.646, 0.395, 16.381], [4.512, 8.66, 22.148], [6.248, 5.803, 18.973], [1.012, 7.189, 20.762], [4.509, 1.943, 20.757], [4.511, 7.191, 20.759], [2.758, 9.949, 22.511], [6.376, 0.704, 18.826], [8.073, 10.185, 18.412], [2.594, 1.666, 14.905], [1.964, 3.942, 13.678], [7.774, 5.51, 16.598], [9.581, 8.796, 18.5], [9.759, 7.511, 22.577], [2.761, 6.072, 21.054], [4.448, 8.202, 17.181], [0.854, 4.585, 18.351], [6.205, 3.182, 15.51], [1.023, 0.385, 16.822], [6.26, 6.075, 21.051], [2.87, 1.34, 17.146], [9.764, 2.258, 22.571], [6.499, 7.242, 14.892], [8.011, 8.662, 22.149], [7.284, 8.921, 17.073], [8.015, 4.667, 20.571], [1.015, 1.942, 20.752], [1.006, 9.914, 20.564], [4.254, 2.687, 17.687], [6.263, 9.954, 22.52], [9.792, 9.226, 15.456], [4.516, 9.915, 20.565], [9.765, 4.701, 22.528], [0.888, 9.736, 18.509], [2.76, 2.255, 22.577], [4.607, 5.378, 16.74], [9.847, 0.797, 18.86], [4.506, 4.665, 20.572], [4.51, 3.408, 22.152], [9.761, 5.872, 18.873], [6.261, 4.701, 22.522], [1.408, 5.814, 14.543], [6.13, 5.106, 15.535], [5.684, 9.048, 15.974], [1.033, 5.48, 16.543], [8.009, 7.191, 20.76], [9.762, 0.823, 21.044], [6.26, 2.261, 22.573], [1.011, 8.658, 22.149], [6.26, 0.826, 21.046], [2.763, 7.509, 22.58], [9.76, 9.952, 22.519], [8.012, 1.942, 20.758], [0.072, 2.637, 15.135], [2.811, 5.498, 18.76], [1.013, 3.407, 22.15], [1.011, 4.663, 20.569], [7.708, 1.424, 12.793], [9.458, 7.427, 16.642], [10.096, 8.808, 13.524], [2.536, 6.502, 12.707], [6.56, 3.385, 18.275], [2.671, 7.051, 15.243], [-0.217, 6.749, 14.181], [3.742, 0.152, 13.454], [1.539, 8.049, 17.766], [3.633, 4.58, 12.169]]}, "notes_on_the_results": {"known_limit": "Where our DFT code holds a lanthanide's 4f shell in the core, it uses pslibrary's PAW files with an added f projector. That projector was set by agreement with VASP, so a repeat in VASP isn't wholly independent. "}, "run_times": ["melt and quench of 2 cells with the learned potential PET-MAD, 64 runs (154 atoms): 1,974 to 5,751 s each on 4 vCPUs (AMD EPYC, Intel Xeon).", "r²SCAN relaxation in our DFT code, 128 runs (154 atoms): 101 to 719 s each on 16 vCPUs (AMD EPYC, Intel Xeon).", "HSE06 single point in our DFT code, 4 runs (154 atoms): 476 to 935 s each on 16 vCPUs (AMD EPYC, Intel Xeon)."]}